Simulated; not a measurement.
{"formula": "CsNb2PS10", "space_group": "Pc", "property": "band gap", "method": {"name": "HSE06, without phonons or spin–orbit coupling, but for the values that name the coupling", "program": "dft", "known_error": "In our tests on 150 semiconductors to which it gave 1 to 4 eV, HSE06 missed the measured gap by 0.3 eV on average, and was up to about 1 eV too narrow in ionic ones."}, "notes": ["HSE06's band edges were sought on its k-mesh, at points where the ground state's bands lie at or near their edges, and where its own levels pointed to a narrower gap. So a place that symmetry doesn't fix is usually taken from those bands, and is only rough.", "Coordinates of k are in the reciprocal axes of the conventional cell."], "values": {"band_gap_eV": 2.46, "gap_type": "indirect, but nearly direct", "valence_top_at": "zone-boundary point k = (0.5, 0.5, 0)", "conduction_bottom_at": "zone-boundary point k = (0, 0.5, 0.5)", "least_direct_gap_eV": 2.48, "least_direct_gap_at": "near k = (0.06, 0.5, 0.32)", "band_gap_with_spin_orbit_eV": 2.45}, "structure": {"cell": {"a": 14.083, "b": 7.499, "c": 13.018, "beta": 97.76}, "sites": [["Cs", "2a", 0, 0.0066, 0], ["Cs", "2a", 0.4982, 0.0241, 0.7543], ["Nb", "2a", 0.2703, 0.4319, 0.1098], ["Nb", "2a", 0.2735, 0.4435, 0.4013], ["Nb", "2a", 0.7738, 0.4403, 0.872], ["Nb", "2a", 0.7777, 0.4352, 0.1635], ["P", "2a", 0.1992, 0.0944, 0.2532], ["P", "2a", 0.7013, 0.0944, 0.0091], ["S", "2a", 0.1023, 0.0953, 0.7551], ["S", "2a", 0.1401, 0.3809, 0.9565], ["S", "2a", 0.1453, 0.3544, 0.2403], ["S", "2a", 0.1484, 0.3678, 0.5172], ["S", "2a", 0.2681, 0.0866, 0.1235], ["S", "2a", 0.2937, 0.1032, 0.388], ["S", "2a", 0.301, 0.3396, 0.7563], ["S", "2a", 0.3946, 0.3498, 1.0006], ["S", "2a", 0.3969, 0.4521, 0.2743], ["S", "2a", 0.4036, 0.3911, 0.5453], ["S", "2a", 0.6038, 0.095, 0.5091], ["S", "2a", 0.6443, 0.3918, 0.7198], ["S", "2a", 0.6493, 0.3559, 0.0016], ["S", "2a", 0.6522, 0.3561, 0.2793], ["S", "2a", 0.7689, 0.0922, 0.8783], ["S", "2a", 0.7966, 0.0971, 0.1434], ["S", "2a", 0.8058, 0.3389, 0.5229], ["S", "2a", 0.9005, 0.4512, 0.036], ["S", "2a", 0.9034, 0.3709, 0.3107], ["S", "2a", 0.9028, 0.3703, 0.7659]], "relaxed_in": "r²SCAN+rVV10", "starting_structure": "a calculated one from the Materials Project"}, "ground_state": {"method": "r²SCAN+rVV10", "program": "dft", "energy_above_hull_meV_per_atom": 0, "band_gap_eV": 1.71, "magnetic_order": "none"}, "notes_on_the_results": {"notes": ["The gap with spin–orbit coupling is HSE06's, less the 0.01 eV that the coupling takes from the gap in r²SCAN on this structure."]}, "run_times": {"this_property": ["HSE06 single point with band energies (56 atoms, 4 k-points, bands at 9 k-points): 79 s on 32 vCPUs (AMD EPYC).", "r²SCAN single point, 2 runs (56 atoms): 13 s (12 k-points) and 21 s (32 k-points) on 16 vCPUs (AMD EPYC).", "r²SCAN single point with band energies, 3 runs (56 atoms, 12 k-points): from 57 s (bands at 55 k-points) to 90 s (bands at 57 k-points) on 16 vCPUs (AMD EPYC), summing to 3.5 min.", "r²SCAN+SOC single point with band energies (56 atoms, 12 k-points, with a search for the band edges over many further k-points): 12 min on 16 vCPUs (AMD EPYC).", "Together these used 4.9 vCPU-hours.", "Of these, the runs added for a study of the band edges with spin–orbit coupling (methods run: r²SCAN, r²SCAN+SOC) used 4.2 vCPU-hours.", "A calculation may also rest on runs that weren't added for it."]}}